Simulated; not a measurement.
{"formula": "Mg2SiO4", "space_group": "Cmc2_1", "property": "doping limits", "method": {"name": "r²SCAN supercells of the charged native defects, at one k-point, corrected for their size, and set against HSE06's band edges", "program": "VASP 6.6.1, with our DFT code for the band edges and the permittivity, and pydefect 0.10.1 for the correction", "known_error": "Where two crystals' limits differed by 0.75 eV or more, the one with the lower value had reached the higher measured carrier density in 26 of 26 p-type pairs, mostly against three oxides, and 36 of 47 n-type ones, and in wide gaps the limits can be too hopeful by 0.7 eV or more."}, "notes": ["The limits are from vacancies of Mg, Si and O; interstitial Mg, Si and O; the antisites O on Mg, O on Si, Mg on O, Si on O, Si on Mg and Mg on Si. Of the sites of O, only three were calculated. Net charges are in brackets, with any spin. With its electrons paired, each is taken at its usual charges, or, if it has none, at growing charges of both signs, up to one that is too great for it, and beyond 4 only as far as its ions' full charges lead. Unpaired electrons are tried where one of those states has a level for them. A listed state needn't be the defect's stable one anywhere in the gap, and at a high charge may include carriers that the host traps beside it. The supercell has 112 atoms, and its images lie 10.9 Å apart. There, at one mean-value k-point, away from Γ, VASP relaxed 129 defect structures with PBEsol, and then, with r²SCAN, each defect's best at each charge that it held. A relaxation stops, often at its first step in the second functional, once it is predicted to gain under 4 meV more in the first or 8 meV in the second, and that gain is counted. One that runs out of steps may have up to 50 meV left. The size correction (after Kumagai and Oba) uses a static permittivity of 10.6 to 18.4 by axis.", "A limit is the Fermi level at which the first of these native defects costs nothing, and says nothing of whether a dopant dissolves or is shallow.", "The remaining notes are on the crystal's structure and ground state.", "The gap in r²SCAN is typically 20 to 30% too narrow, by our tests."], "caution": "Some of these results are doubtful; see the notes after them.", "structure": {"cell": {"a": 2.765, "b": 9.376, "c": 9.366}, "sites": [["Mg", "4a", 0, 0.1091, 0], ["Mg", "4a", 0, 0.3613, 0.169], ["Si", "4a", 0, 0.373, 0.8143], ["O", "4a", 0, 0.0061, 0.253], ["O", "4a", 0, 0.2477, 0.361], ["O", "4a", 0, 0.2946, 0.642], ["O", "4a", 0, 0.4548, 0.9776]], "relaxed_in": "r²SCAN", "starting_structure": "a calculated one from the Materials Project"}, "values": {"host_band_gap_eV": 6.74, "p_type_limit_above_valence_band_eV": 1.27, "n_type_limit_below_conduction_band_eV": 2.3, "growth_for_these_limits": "the best for each doping"}, "ground_state": {"method": "r²SCAN", "program": "our DFT code", "energy_above_hull_meV_per_atom": 208, "magnetic_order": "none"}, "notes_on_the_results": {"notes": ["Aligned by the mean electrostatic potential, HSE06's valence-band top lies 0.91 eV below r²SCAN's, and its conduction-band bottom 0.12 eV above r²SCAN's, whose gap is 5.71 eV with the supercell's settings. The chemical potentials are bounded by the crystal's competing phases, calculated in our DFT code with r²SCAN at 0 K, and by O₂ at 1000 K and 1 bar, with free energies from CODATA and the NIST-JANAF tables. Lower forms of this crystal don't count as competing phases. So where a listed phase is only such a form with defects in it, as judged by its atoms' distances to their neighbours, its energy is raised by this crystal's height above that form. These energies put the crystal 180 meV per atom above its competing phases of other formulas, so it is taken as level with them, which narrows the chemical potentials' range or fixes them. No growth is in equilibrium with so unstable a crystal. Its own atoms' chemical potentials are on average 0.18 eV higher than those that are used, and one element's may be many times that, which could shift a limit either way.", "p-type limit: 1.27 eV, counted from the valence-band top into the gap. With the Fermi level there, Si on Mg (2+) costs nothing. This is with chemical potentials, counted from the elements at 0 K, of −4.92 eV for Mg, −7.13 eV for Si and −1.10 eV for O, in equilibrium with O₂ gas at 1000 K and 1 bar, solid Mg₁₄Si₅O₂₄ and solid MgSiO₃ from the Materials Project.", "In that growth, with the Fermi level at the valence-band top, the formation energies, in the order in which the donors would pin it, are −2.55 eV for Si on Mg (2+), −1.89 eV for the O vacancy (2+), −0.67 eV for Si on O (6+), 0.27 eV for Mg on O (4+), 1.55 eV for Si on O (5+, spin 1/2), 3.01 eV for Si on O (4+), 3.59 eV for Mg on O (3+, spin 1/2), 1.90 eV for the O vacancy (+, spin 1/2), 3.86 eV for O on Mg (2+), 5.95 eV for Si on O (3+, spin 1/2), 5.42 eV for O on Si (2+), 6.39 eV for Mg on O (2+), 4.20 eV for O on Mg (+, spin 1/2), 9.65 eV for Si on O (2+), 5.75 eV for O on Si (+, spin 1/2), 10.90 eV for Mg on O (+, spin 1/2) and 13.66 eV for Si on O (+, spin 1/2). The energy of interstitial Mg (2+) isn't given, since its structure may not be the lowest. The energy of interstitial Si (4+) isn't given, since its structure may not be the lowest. The energy of interstitial Si (3+) isn't given, since its structure may not be the lowest. The energy of interstitial Mg (+) isn't given, since its structure may not be the lowest. Si on Mg (2+) has 6 O at 1.80 to 1.92 Å, where Mg had 6 O at 2.00 to 2.09 Å.", "n-type limit: 2.30 eV, counted from the conduction-band bottom into the gap. With the Fermi level there, Mg on Si (2−) costs nothing. This is with chemical potentials, counted from the elements at 0 K, of −1.35 eV for Mg, 0.00 eV for Si and −4.66 eV for O, in equilibrium with elemental Si, solid Mg₁₄Si₅O₂₄ and solid MgSiO₃ from the Materials Project.", "In that growth, with the Fermi level at the conduction-band bottom, the formation energies, in the order in which the acceptors would pin it, are −4.60 eV for Mg on Si (2−), −4.07 eV for the Mg vacancy (2−), −5.79 eV for the Si vacancy (4−), −3.19 eV for O on Mg (4−), −1.15 eV for O on Si (6−), 0.16 eV for O on Si (5−, spin 1/2), 0.26 eV for O on Mg (3−, spin 1/2), 1.07 eV for O on Si (4−), 0.57 eV for Mg on Si (−, spin 1/2), 3.57 eV for O on Si (3−, spin 1/2), 1.20 eV for the Mg vacancy (−, spin 1/2), 5.24 eV for Si on O (4−), 2.91 eV for O on Mg (2−), 5.27 eV for Si on O (3−, spin 1/2), 7.42 eV for Mg on O (4−), 4.42 eV for Si on O (2−), 8.06 eV for Mg on O (3−, spin 1/2), 3.56 eV for interstitial O (−, spin 1/2), 7.65 eV for Mg on O (2−), 7.66 eV for O on Si (2−, spin 1), 5.85 eV for Si on O (−, spin 1/2), 6.89 eV for O on Mg (−, spin 1/2), 7.87 eV for Mg on O (−, spin 1/2) and 12.06 eV for O on Si (−, spin 1/2). The energy of interstitial O (2−) isn't given, since its structure may not be the lowest. Where a defect costs more at a greater charge, by these energies it never takes that charge with the Fermi level in the gap. For the Si vacancy (3−) there is only a rough estimate from PBEsol, by which it would pin the Fermi level later. Mg on Si (2−) has 6 O at 1.90 to 2.05 Å, where Si had 6 O at 1.71 to 1.88 Å.", "HSE06 often falls short in a gap this wide. DD-RSH-CAM, a hybrid whose exact exchange follows the crystal's screening in r²SCAN, puts the band edges 8.7 eV apart, by our DFT code and without spin–orbit coupling. In oxides that is often 0.5 eV or more too wide. With its edges in place of HSE06's, the same defects would give a p-type limit of 2.74 eV and an n-type limit of 2.80 eV. In our tests on four oxides and nitrides, published n-type limits lay within about 0.2 eV of DD-RSH-CAM's, and three p-type ones between the two hybrids'.", "O on Mg (4+), O on Mg (3+), O on Si (4+) and O on Si (3+) are left out, since each doesn't hold that charge here, and takes electrons from the valence band or from distant atoms. Whether a defect holds a charge was tested only in PBEsol or r²SCAN, so a state that is left out might be held with the Fermi level between r²SCAN's band edge and HSE06's. A hole or an electron in a wide orbital that is made of a band's own states is taken to move with that band's edge from r²SCAN to HSE06. The formation energies above include that change, which is 0.12 eV for interstitial Mg (+, spin 1/2).", "The remaining notes are on the crystal's structure and ground state.", "The crystal lies 208 meV per atom above another structure of this formula, a measured one (COD 9014297) in space group Pnma."]}, "run_times": {"this_property": ["Our DFT code, r²SCAN single point (14 atoms, 80 k-points): 11 s on 4 vCPUs (AMD EPYC).", "Our DFT code, HSE06 single point with band energies (14 atoms, 40 k-points, bands at 1 k-point): 22 s on 16 vCPUs (AMD EPYC).", "Our DFT code, r²SCAN single point with band energies (14 atoms, 225 k-points, bands at 4 k-points): 17 s on 4 vCPUs (AMD EPYC).", "Our DFT code, r²SCAN DFPT Γ-point phonons, permittivity and Born charges with their ground state (14 atoms, 80 k-points, further k-points of its own for the field's response): 29 s on 16 vCPUs (AMD EPYC).", "pydefect, finite-size charge corrections, 176 runs: 1 to 3 s each on 4 vCPUs, summing to 6.9 min.", "Our DFT code, r²SCAN DFPT permittivity and Born charges with their ground state (14 atoms, 80 k-points, further k-points of its own for the field's response): 10 s on 16 vCPUs (AMD EPYC).", "Our DFT code, RPA@r²SCAN dielectric matrix at one q-point with its ground state (14 atoms, 5 k-points, 1,089 empty bands, 150 eV screening cutoff): 13 s on 16 vCPUs (Intel Xeon).", "Our DFT code, DD-RSH-CAM single point (14 atoms, 40 k-points): 19 s on 16 vCPUs (AMD EPYC).", "Our DFT code, DD-RSH-CAM's screened stand-in single point with band energies (14 atoms, 40 k-points, bands at 1 k-point): 23 s on 16 vCPUs (AMD EPYC).", "Its runs, timed or not, include those on the perfect crystal, and any on an element, but not those behind its hull of competing phases."]}}